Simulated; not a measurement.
{"formula": "Zr3VTe8", "space_group": "C2/m", "property": "orbital make-up of the electronic states", "method": {"name": "r²SCAN+rVV10, with Löwdin's projections of the states", "program": "our DFT code", "known_error": "In our tests on 61 crystals, our DFT code and VASP agreed within 0.05 eV on a centre and 1 point on a share nine times in ten, but another choice of orbitals often changes a share by 10 to 60% of itself, and typically moves a centre by 0.1 eV, or by 0.3 for an early metal's d and 0.7 for a metal's p."}, "notes": ["Our DFT code projects the states on free atoms' orbitals, made orthogonal by Löwdin's method, and our own script averages over energy, so counts and shares are approximate.", "The values leave out spin–orbit coupling.", "The remaining notes are on the crystal's structure and ground state.", "r²SCAN+rVV10 can give a metal moments that are too large, or that the real one lacks, and can choose the wrong order."], "caution": "The crystal's structure or ground state is in some doubt; see the notes after the results.", "structure": {"cell": {"a": 13.495, "b": 7.793, "c": 8.349, "beta": 122.78}, "sites": [["Zr", "2a", 0, 0, 0], ["Zr", "4e", 0.25, 0.25, 0], ["V", "2b", 0, 0.5, 0], ["Te", "4i", 0.2536, 0, 0.2595], ["Te", "4i", 0.2549, 0, 0.7492], ["Te", "8j", 0.0034, 0.2586, 0.2506]], "relaxed_in": "r²SCAN+rVV10", "starting_structure": "a calculated one from the Alexandria database"}, "values": {"filled_shells": null, "shares_at_the_fermi_level_percent": null}, "ground_state": {"method": "r²SCAN+rVV10", "program": "our DFT code", "energy_above_hull_meV_per_atom": 63, "magnetic_order": "ferromagnetic", "kind_of_order_is_decided_in_this_method": false}, "notes_on_the_results": {"notes": ["A run for this analysis departs from the ground state's: a moment differs by 0.24 μB. So one of the two isn't converged, or they are in different states. For that reason its figures, which follow, don't count as the crystal's values. Filled states per atom, of the shells that this analysis covers, with their centre, and in brackets their mean energies around the 10% and the 90% mark: Zr 4d, 2.9 electrons at −2.60 eV (−7.40 to −1.05); V 3d, 3.8 electrons at −1.59 eV (−3.58 to −0.30); Te 5s, 1.8 electrons at −10.86 eV (−11.53 to −8.22); Te 5p, 4.4 electrons at −2.44 eV (−4.05 to −0.88). Energies are from the Fermi level, and states are counted down to −17 eV. A shell may have gaps between its marks, and a little weight in a distant band can pull either one far out.", "A run for this analysis departs from the ground state's: a moment differs by 0.24 μB. So one of the two isn't converged, or they are in different states. For that reason its figures, which follow, don't count as the crystal's values. States at the Fermi level, per eV and per atom of each element: Zr 4d 0.320, V 3d 1.436, Te 5s 0.004 and Te 5p 0.326. So the states there are 19% Zr 4d, 28% V 3d, 1% Te 5s, 51% Te 5p and 2% in other orbitals. All the states, of both spins, per eV and atom: 0.429 at the Fermi level. Below it they average 0.384 over 0.3 eV and 0.653 over 1.5 eV, and above it 0.500 and 0.459. Within 1.5 eV of the Fermi level, and averaged over about 0.1 eV, that density is highest (1.07) at the lower end of that range. It is lowest (0.20) at +0.45 eV.", "The remaining notes are on the crystal's structure and ground state.", "The crystal's structure is within 0.1 Å of space group R-3m.", "The magnetic order is undecided, since the lowest states are too close to rank with confidence."]}, "run_times": {"this_property": ["Our DFT code, r²SCAN+rVV10 single point with density of states, 2 runs (12 atoms, 12×12×12 k-mesh for the density of states, spin-polarised): 11 min (6×6×6 k-mesh) and 17 min (10×10×10 k-mesh) on 16 vCPUs (AMD EPYC)."]}}